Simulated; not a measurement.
{"formula": "CuGaS2", "space_group": "I-42d", "property": "a first look at the mean thermal expansion and, from orthorhombic up, each axis's", "method": {"name": "quasi-harmonic phonons in a learned potential, starting from the crystal as relaxed in r²SCAN", "program": "the learned potential PET-OMAD", "settings": {"potential": "PET-OMAD"}, "run_in": "PET-OMAD", "by_quantity": ["bulk modulus: PET-OMAD, Reuss's bound at 300 K, on a structure that the potential relaxed and DFT didn't", "Grüneisen parameter: PET-OMAD, quasi-harmonic to first order, on a structure that the potential relaxed and DFT didn't, at 300 K", "heat capacity: PET-OMAD, quasi-harmonic to first order, at constant pressure, on a structure that the potential relaxed and DFT didn't, at 300 K", "linear thermal expansion: PET-OMAD, quasi-harmonic to first order, on a structure that the potential relaxed and DFT didn't, at 300 K; a mean over directions", "mean linear thermal expansion: PET-OMAD, quasi-harmonic to first order, on a structure that the potential relaxed and DFT didn't; a mean over directions"], "in_general": "The potential, not DFT, relaxes the crystal, whose phonons are calculated with it pulled and pushed. Grüneisen's relation gives the expansion, at the volume of 0 K. A potential's phonons can change erratically with strain. Which axis expands most is often wrong. The potential gives the forces and stresses. Our own scripts relax the crystal and take its compliance and force constants by finite differences, phonopy interpolates those, and the scripts sum over the modes.", "caveats": ["In our test PET-OMAD ranked the axes rightly for only 11 of 22 crystals. It leaves out electrons, spins, defects, melting and other changes of phase, and any anharmonicity beyond the modes' shift with strain.", "This first-order formula was chosen here over the full quasi-harmonic one because it matched measured expansions better, and this crystal may have been among those compared."]}, "caution": "Some of these results are doubtful; see the notes after them.", "values": {"mean_linear_thermal_expansion_at_300_K_by_a_learned_potential_in_10⁻⁶/K": 8.6, "mean_linear_thermal_expansion_from_300_to_1000_K_by_a_learned_potential_in_10⁻⁶/K": 9.7, "mean_Grüneisen_parameter_at_300_K_by_a_learned_potential": 1.02, "thermal_pressure_coefficient_at_300_K_by_a_learned_potential_in_MPa/K": 2.08, "Reuss_bulk_modulus_at_300_K_by_a_learned_potential_in_GPa": "78.2 (and 83.2 at 0 K without vibrations)", "heat_capacity_at_constant_pressure_at_300_K_by_a_learned_potential_in_J/(K·mol_of_atoms)": 22.7, "thermal_expansion_along_a_at_300_K_by_a_learned_potential_in_10⁻⁶/K": 4.4, "thermal_expansion_along_b_at_300_K_by_a_learned_potential_in_10⁻⁶/K": 4.4, "thermal_expansion_along_c_at_300_K_by_a_learned_potential_in_10⁻⁶/K": 17.0}, "structure": {"cell": {"a": 5.319, "c": 10.513}, "sites": [["Cu", "4a", 0, 0, 0], ["Ga", "4b", 0, 0, 0.5], ["S", "8d", 0.2501, 0.25, 0.125]], "relaxed_in": "r²SCAN", "starting_structure": "a measured one from the Crystallography Open Database"}, "notes_on_the_results": {"notes": ["Thermal expansion, quasi-harmonic to first order, in the learned potential PET-OMAD, which learned PBEsol. The potential itself relaxed the crystal, to 18.27 Å³ per atom, and every value here is for that structure, which DFT didn't relax. The phonons are on a dense mesh, with the crystal pulled and pushed a little. The axes are those of its cell in I-42d, with a = 5.29 and c = 10.45 Å. The values along them are very unsure: the length of our pulls alone can part two equivalent directions by 10 × 10⁻⁶/K, as it did when hcp Zr was treated as orthorhombic. In our test PET-OMAD ranked the axes rightly for only 11 of 22 crystals. It leaves out electrons, spins, defects, melting and other changes of phase, and any anharmonicity beyond the modes' shift with strain.", "At 300 K the mean linear coefficient is 8.6 × 10⁻⁶/K: 4.4 across c and 17.0 along c. The mean coefficient is 2.9 at 100 K, 7.1 at 200 K, 9.2 at 400 K, 9.6 at 500 K, 9.8 at 700 K and 10.0 at 1000 K, and averages 9.7 from 300 to 1000 K. The modes and the stiffness are kept as at 0 K, so a real crystal's coefficient usually rises further when hot.", "At 300 K the coefficient is the mean Grüneisen parameter, 1.02, times the heat capacity, 2.03 J/(K cm³), over three times the bulk modulus, 80.2 GPa by Reuss's bound, all at the volume that zero-point motion gives at 0 K. The first two multiply to the thermal pressure coefficient, by which the pressure rises at fixed volume: 2.08 MPa/K.", "The lowest third of the modes, at 83 cm⁻¹ on average and with 49% of their kinetic energy on Cu, have a Grüneisen parameter of −0.26, and add −0.8 × 10⁻⁶/K to the mean coefficient. For the middle third (217 cm⁻¹, 48% on S) those are 1.90 and 5.4, and for the highest (334 cm⁻¹, 82% on S) 1.59 and 4.0.", "If the cell were held, the thermal pressure would grow by 1.91 across c and 2.40 along c, in MPa/K. The compliances that turn that into strain, at the volume of 0 K, are S₁₁ + S₁₂ = 11.1, S₁₃ = −6.97 and S₃₃ = 18.2 per TPa.", "Zero-point motion changes the static crystal's volume by +0.63%, and warming to 300 K by a further +0.42%. That takes the bulk modulus from the static crystal's 83.2 GPa to 78.2. The heat capacity at 300 K is 22.5 J/(K·mol of atoms) at constant volume, and 22.7 at constant pressure."], "on_the_method": {"caveats": ["The phonons are on a dense mesh, with the crystal pulled and pushed a little. The axes are those of its cell in I-42d, with a = 5.29 and c = 10.45 Å. The values along them are very unsure: the length of our pulls alone can part two equivalent directions by 10 × 10⁻⁶/K, as it did when hcp Zr was treated as orthorhombic."]}}, "run_times": {"this_calculation": ["The learned potential PET-OMAD, relaxation (8 atoms): 9 s on 4 vCPUs (AMD EPYC).", "The learned potential PET-OMAD, relaxation, and quasi-harmonic phonons in supercells (8-atom unit cell): 1.7 min on 4 vCPUs (AMD EPYC).", "Together these used 7.3 vCPU-minutes."]}}